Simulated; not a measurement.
{"formula": "CsRbCdGe", "space_group": "Amm2", "property": "band gap", "method": {"name": "HSE06, without phonons or spin–orbit coupling, but for the values that name the coupling", "program": "dft", "known_error": "In our tests on 27 semiconductors to which it gave under 1 eV, HSE06 missed the measured gap by 0.2 eV on average."}, "values": {"band_gap_eV": 0.48, "gap_type": "direct", "valence_top_at": "Γ", "conduction_bottom_at": "Γ", "least_direct_gap_eV": 0.48, "band_gap_with_spin_orbit_eV": 0.48}, "structure": {"cell": {"a": 6.636, "b": 11.4, "c": 8.389}, "sites": [["Cs", "4d", 0, 0.1687, 0], ["Rb", "4e", 0.5, 0.1683, 0.2827], ["Cd", "4c", 0.2493, 0, 0.6364], ["Ge", "2a", 0, 0, 0.3972], ["Ge", "2b", 0.5, 0, 0.8754]], "relaxed_in": "r²SCAN", "starting_structure": "a calculated one from the Open Quantum Materials Database"}, "ground_state": {"method": "r²SCAN", "program": "dft", "energy_above_hull_meV_per_atom": 7, "band_gap_eV": 0.33, "magnetic_order": "none"}, "notes_on_the_results": {"notes": ["Spin–orbit coupling doesn't change the gap in r²SCAN on this structure, and so is taken not to change HSE06's."]}, "run_times": {"this_property": ["HSE06 single point with band energies (8 atoms, 60 k-points, bands at 3 k-points): 27 s on 16 vCPUs (Intel Xeon).", "r²SCAN+SOC single point with band energies (8 atoms, 48 k-points, with a search for the band edges over many further k-points): 37 s on 16 vCPUs (Intel Xeon).", "Together these used 17 vCPU-minutes.", "Of these, the runs added for a study of the band edges with spin–orbit coupling (methods run: r²SCAN+SOC) used 9.9 vCPU-minutes.", "A calculation may also rest on runs that weren't added for it."]}}